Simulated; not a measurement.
{"property": "capture of carriers at a defect's level", "host": "monoclinic HfO₂", "formula": "HfO2", "space_group": "P2_1/c", "defect": "W on a site of Hf next to an interstitial O", "symbol": "W_Hf–O_i", "level": "(+3/+2)", "method": "Every value is calculated by DFT, and not measured, in our plane-wave PAW DFT code. Each is under its method's name: the screened hybrid HSE06; DD-r²SCAN, which is r²SCAN with a share of 1/ε∞ = 0.22 of unscreened exact exchange; the middle-range hybrid HISS; or plain r²SCAN, whose gap is too narrow. The cell has 144 sites, on r²SCAN's lattice, with one mean-value k-point and smooth cutoffs centred on 510 eV (HSE06 and HISS) and 540 eV (DD-r²SCAN and r²SCAN). Each charge's start came from a search of many sites, shapes and spins in r²SCAN and HSE06, on an earlier build, or from further HSE06 relaxations that bettered it. HSE06 relaxed those starts. To find two states that a downhill path joins, one charge's structure is then given the other charge and relaxed. Each method relaxed both states at those spins, and followed each along the line through the minima, with closed shells kept unpolarised. Lower electronic states were searched for at both minima's structures, and not at the other points. The points take a looser SCF tolerance than the default, which moved a test's energy by under 0.2 meV. Where the carrier leaves its orbital on the defect, the difference of the two curves is extended as a straight line. Levels have Kumagai and Oba's correction (Phys. Rev. B 89, 195205), and count from that method's own band edges. The ions beyond the cell are added, as a second vibration that a point charge displaces, to the relaxation energies, Huang–Rhys factors, light, barriers and cross-sections. Cross-sections follow Alkauskas, Yan and Van de Walle (Phys. Rev. B 90, 075202), on each method's anharmonic curves. All take HSE06's electron–phonon coupling with the bands within 26 meV of the edge, uncorrected for the cell's charge, and a point charge's Sommerfeld factor at HSE06's harmonic mean mass. That analysis is by our own code. There is no spin–orbit coupling, dispersion term, vibrational entropy or narrowing of the gap by vibrations.", "lab_check": {"result": "This kind missed most of the marks that were set before it was compared with measurements. Only its levels passed. The figures are HSE06's, mostly for Si, Ge and GaN, and no gate oxide or silicon nitride was checked.", "levels": "Passed in HSE06 and DD-r²SCAN, and missed in the other two. 55 of 57 were found, and missed by 0.13 eV on average (10% of the gap), and by up to 0.67. DD-r²SCAN's missed by 0.13, HISS's by 0.18 and r²SCAN's by 0.28. Differences within a host missed by 0.14 eV, which is 90% of their mean size, though those over 0.2 eV had the right sign in 93% of pairs. The only three in oxides (Ga₂O₃ and ZnO) were all about 0.4 eV too shallow (34 to 71% of their depth). HSE06's gaps of GaN and AlN are 8% too narrow, and the other hybrids' 5 to 16% too wide. Oxides' gaps may be further off.", "relaxation_energies": "Missed. 20 were too large by 0.17 eV on average (53% of the measured mean), as an offset and not a factor, and the other hybrids' were larger still. In GaN about 0.07 eV of that comes from how the measured ones are defined. Changes within a host were good to 28%, and those over 0.1 eV had the right sign in 96% of pairs. Ten phonon energies were 37% too low, largely as they leave out the ions beyond the cell.", "light": "Missed. All 16 energies were too low, by 0.45 eV on average (17%; DD-r²SCAN's missed by 12% and HISS's by 11%) and by up to 1.3 in ZnO, though changes over 0.2 eV within a host all had the right sign. Ten widths in GaN were within 11% on average, but their order was unreliable.", "cross_sections": "Missed badly. 30 of 44 got a value. The 16 that release under three times their relaxation energy were off by a median factor of 10, and by up to 10⁵. The other 14 were off by a median factor of about 6,000, and by up to 10¹⁰ or more, nearly all too low, as were all 7 at attractive centres.", "barriers": "Missed. The cross-sections' own had a value for only 11, which missed by 0.02 eV on average, or as much as their size. Of the 16 classical barriers on the curves, 8 were under 0.1 eV, and the rest were 0.12 to 2.3 eV. So a high barrier or a small cross-section here doesn't show that the real capture is slow."}, "known_error": "A random sample, of 69 levels of 25 defects, was repeated in HSE06 in a cell about twice as large, at one k-point. In gaps over 2 eV the levels moved by 0.3% of the gap on average, the relaxation energies by 1.5% of their mean and the barriers by 5% of theirs. In narrower gaps those were 1.3%, 7% and 27%, the last mostly in a few cases. Cross-sections typically moved under twofold, but at worst by over 10⁵ (in Ge). By the later, fuller set of those repeats, about one in nine distances between the minima, and one in seven Huang–Rhys factors, moved by 10% or more. Searching 26 crossings in all coordinates changed their barriers by about 20% of their mean, and lowered 5 by over 0.1 eV. In a small cell, VASP's HSE06 repeated 172 sums of the two relaxation energies to 0.3% of their mean in the wider gaps, and to 0.5% in the narrower. In one more it ended in another electronic state, and was 55% higher. A barrier that rests on an extended curve is rough. Searching 61 defects again, with three times the random moves, found a lower state at 7 of their 183 stable charges (4%).", "definitions": "Q is the mass-weighted distance along the straight line from the higher charge's minimum (x = 0) to the lower's (x = 1). A charge's relaxation energy is its energy at the other's structure above its own minimum. Its phonon energy is from the cell's curvature along Q about that minimum, and its Huang–Rhys factor counts the phonons in its relaxation. A barrier on the curves is the least classical energy at which the two states meet, with the carrier at its band's edge. Tunnelling or a crossing off the line can make a real activation energy far lower, and a repulsive centre's field adds to it. Marcus's is (released − λ)²/4λ, for the mean relaxation energy λ, where the two are within twofold. A capture is inverted if it releases more than the final charge's relaxation energy. Light's energies are vertical ones, between the level and that band's edge. They're given where they lie in the gap and both charges keep the carrier on the defect, and don't show that it glows. A width is at half height, for a Gaussian. It takes one vibration along the line for all those in the cell, and so is narrower than they would give wherever soft and stiff ones both take part. A cross-section is for direct capture by many phonons alone, into one final structure, and is the coefficient over √(3kT/m), with the density-of-states mass. It leaves out capture through excited or hydrogen-like states, other vibrations, Auger capture and light, so a real one can be far larger. The carrier is taken to be in its band, though many oxides trap holes by themselves. A host's atom between the sites, with an empty site beside it, has sometimes just swung aside by about 1 Å, with its bonds whole. A small v is a vacancy.", "notes_with_values_in_HSE06_unless_they_name_another_method": ["In this host HSE06 traps a hole with no defect, about 0.11 eV from its band's edge. So a defect binds one only by as much as its level is deeper than that.", "Some of these results are doubtful; see the notes after them."], "band_gap_eV": {"HSE06": 5.72, "DD-r²SCAN": 6.58, "HISS": 6.58, "r²SCAN": 4.59}, "level_above_valence_band_eV": {"HSE06": 0.32, "DD-r²SCAN": 0.71, "HISS": 0.72, "r²SCAN": -0.28}, "distance_between_the_minima_u½Å": {"HSE06": 5.91, "DD-r²SCAN": 5.91, "HISS": 6.04, "r²SCAN": 5.61}, "longest_move_of_an_atom_Å": {"HSE06": 0.76, "DD-r²SCAN": 0.76, "HISS": 0.78, "r²SCAN": 0.71}, "part_of_each_relaxation_energy_from_ions_beyond_the_cell_eV": 0.28, "states": [{"charge": 3, "net_spin_μB": 1, "structure_in_HSE06": "One O lies between the sites, with 1 O at 1.36 Å, 2 Hf at 2.14 to 2.78 Å and 1 W at 2.70 Å. One W lies on a 7-fold site of Hf, with 8 O at 1.86 to 2.70 Å. Those two atoms are 2.70 Å apart.", "relaxation_is_a_rough_one_from_an_extended_curve_in": "HSE06, DD-r²SCAN, HISS and r²SCAN", "relaxation_energy_eV": {"HSE06": 1.22, "DD-r²SCAN": 1.19, "HISS": 1.45, "r²SCAN": 0.9}, "phonon_energy_meV": {"HSE06": 21, "DD-r²SCAN": 22, "HISS": 22, "r²SCAN": 19}, "Huang_Rhys_factor": {"HSE06": 48.0, "DD-r²SCAN": 45.0, "HISS": 56.0, "r²SCAN": 36.0}}, {"charge": 2, "net_spin_μB": 0, "structure_in_HSE06": "One W lies on a 7-fold site of Hf, with 7 O at 1.85 to 2.20 Å. One O lies 0.75 Å from a 3-fold site of O, with 1 O at 1.45 Å and 3 Hf at 2.17 to 2.34 Å. Those two atoms are 4.50 Å apart.", "relaxation_energy_eV": {"HSE06": 1.97, "DD-r²SCAN": 2.04, "HISS": 2.12, "r²SCAN": 1.76}, "phonon_energy_meV": {"HSE06": 31, "DD-r²SCAN": 31, "HISS": 31, "r²SCAN": 30}, "Huang_Rhys_factor": {"HSE06": 58.0, "DD-r²SCAN": 60.0, "HISS": 62.0, "r²SCAN": 52.0}}], "electron_capture": {"reaction": "W_Hf–O_i(+3) + e⁻ → W_Hf–O_i(+2)", "centre": "attractive", "energy_released_eV": {"HSE06": 5.4, "DD-r²SCAN": 5.87, "HISS": 5.86, "r²SCAN": 4.87}, "barrier_on_the_curves_eV": {"HSE06": "over 2.5", "DD-r²SCAN": "over 2.5", "HISS": "over 2.5", "r²SCAN": "over 2.5"}, "Marcus's_barrier_eV": {"HSE06": 2.26, "DD-r²SCAN": "over 2.5", "HISS": 2.32, "r²SCAN": 2.36}, "emitted_light_eV": {"HSE06": 3.43, "DD-r²SCAN": 3.83, "HISS": 3.74, "r²SCAN": 3.11}, "its_width_at_0_K_eV": {"HSE06": 0.45, "DD-r²SCAN": 0.45, "HISS": 0.45, "r²SCAN": 0.44}, "doubts_on_the_cross_section": "An attractive centre often captures much faster through its hydrogen-like states.", "direct_multiphonon_cross_section_at_300_K_cm²": {"HSE06": "under 1e-24", "DD-r²SCAN": "under 1e-24", "HISS": "under 1e-24", "r²SCAN": "under 1e-24"}, "in_HSE06": {"coupling_eV_per_u½Å": 0.0098, "coupling_taken_at": "W_Hf–O_i(+3)", "Sommerfeld_factor_at_300_K": 31.0}}, "hole_capture": {"reaction": "W_Hf–O_i(+2) + h⁺ → W_Hf–O_i(+3)", "centre": "repulsive", "energy_released_eV": {"HSE06": 0.32, "DD-r²SCAN": 0.71, "HISS": 0.72, "r²SCAN": -0.28}, "barrier_rests_on_an_extended_curve_in": "HSE06, DD-r²SCAN and r²SCAN", "Marcus's_barrier_eV": {"HSE06": 0.25, "DD-r²SCAN": 0.13, "HISS": 0.16, "r²SCAN": 0.49}, "absorbed_light_that_frees_the_carrier_eV": {"HSE06": 2.29, "DD-r²SCAN": 2.75, "HISS": 2.84, "r²SCAN": 1.48}, "doubts_on_the_cross_section": "The coupling along the line is very weak, as it is where symmetry forbids it, so other vibrations, or a band just past the edge, may carry the capture. A point charge overstates the repulsion of so heavy or weakly screened a carrier.", "direct_multiphonon_cross_section_at_300_K_cm²": {"HSE06": "under 1e-24", "DD-r²SCAN": 5.6e-22, "HISS": 2.6e-23, "r²SCAN": "under 1e-24"}, "in_HSE06": {"coupling_eV_per_u½Å": 0.0036, "coupling_taken_at": "W_Hf–O_i(+3)", "Sommerfeld_factor_at_300_K": 6.9e-06}}, "agreement_between_methods": {"the_level_lies": {"in the gap's lower half": "HSE06, DD-r²SCAN and HISS", "outside the gap": "r²SCAN"}, "the_lower_barrier_on_the_curves_is": {"the hole's": "HSE06, DD-r²SCAN, HISS and r²SCAN"}, "the_electron's_capture_is": {"inverted": "HSE06, DD-r²SCAN, HISS and r²SCAN"}, "the_hole's_capture_is": {"not inverted": "HSE06, DD-r²SCAN, HISS and r²SCAN"}, "range_of_λ_among_the_hybrids_as_percent_of_its_mean": 11}, "atoms_in_HSE06": {"orbital_that_takes_the_carrier": "By Löwdin's projections at x = 0.43 and one k-point, which can make like atoms differ, it has 42% on O1 (mostly p), 18% on O2 (mostly p), 17% on O9 (mostly p) and 7% on O4 (mostly p), and 1% on the half of the atoms that is furthest from the defect.", "bonds_and_near_distances_that_change_most_Å_from_+3_to_+2": ["Hf3–O1 2.932 → 2.289", "Hf2–O1 2.777 → 2.231", "O1–O9 2.17 → 2.60", "O2–O9 2.99 → 3.39", "O1–W1 2.697 → 3.097", "O14–Hf4 2.303 → 2.200", "O5–Hf3 2.422 → 2.524", "O2–O1 1.357 → 1.449"], "columns": "atom | place at x = 0, in Å from the defect's middle | move to x = 1, in Å | moments at x = 0 and 1, in μB | Bader charges likewise", "nearest_atoms": ["O1 | -0.87 0.36 0.97 | -0.10 0.70 0.05 | 0.51 0.00 | -0.32 -0.72", "W1 | 0.87 -0.36 -0.97 | 0.01 -0.02 -0.03 | 0.00 0.00 | 3.24 3.23", "O2 | -1.17 1.59 1.44 | -0.46 0.50 0.35 | 0.17 0.00 | -0.64 -0.73", "O3 | -0.24 -1.70 -0.34 | 0.01 0.01 0.02 | 0.00 0.00 | -1.19 -1.21", "O4 | -0.63 0.77 -1.30 | 0.03 -0.06 -0.03 | 0.06 0.00 | -1.20 -1.19", "O5 | 1.54 1.04 0.27 | 0.00 -0.07 -0.02 | 0.00 0.00 | -1.30 -1.28", "O6 | 2.33 -1.37 -1.83 | 0.02 -0.02 -0.02 | 0.00 0.00 | -1.30 -1.31", "O7 | 0.20 -0.95 -2.77 | 0.01 -0.04 -0.04 | 0.00 0.00 | -1.27 -1.28", "Hf1 | -2.59 -0.06 2.17 | 0.11 0.07 -0.02 | 0.00 0.00 | 2.76 2.78", "O8 | 1.93 -1.34 0.62 | 0.03 -0.05 0.00 | 0.00 0.00 | -1.34 -1.35", "O9 | -0.83 -1.19 2.49 | 0.07 0.06 -0.06 | 0.21 0.00 | -1.22 -1.35", "O10 | 1.93 1.13 -2.19 | 0.01 0.00 -0.02 | 0.00 0.00 | -1.36 -1.37", "O11 | -3.47 1.11 0.46 | -0.08 0.01 0.00 | 0.00 0.00 | -1.41 -1.40", "Hf2 | -2.04 2.33 -0.60 | -0.01 -0.04 0.10 | 0.01 0.00 | 2.78 2.78", "Hf3 | 0.61 2.79 1.67 | -0.17 -0.06 0.01 | 0.00 0.00 | 2.75 2.76", "O12 | -1.69 0.74 3.92 | -0.02 -0.07 0.09 | 0.01 0.00 | -1.35 -1.35", "O13 | -0.71 4.12 2.36 | 0.08 0.20 -0.04 | 0.00 0.00 | -1.34 -1.34", "O14 | -3.04 3.74 0.65 | -0.07 0.08 -0.03 | 0.00 0.00 | -1.40 -1.39", "O15 | -1.17 -1.82 5.02 | 0.02 -0.04 -0.02 | 0.01 0.00 | -1.34 -1.35", "Hf4 | -4.25 4.85 -0.97 | 0.01 0.00 0.00 | 0.00 0.00 | 2.78 2.78"]}, "curves_in_HSE06": {"columns": "x | Q in u½Å | the cell's energy in eV above its own minimum, of W_Hf–O_i(+3) | of W_Hf–O_i(+2). Brackets mark a point that the curve leaves out, as one charge's electrons are changing their state there or before it, and a dash one that wasn't obtained.", "points": ["-0.86 | -5.10 | 2.615 | 5.661", "-0.67 | -3.96 | 1.427 | 4.215", "-0.48 | -2.81 | 0.636 | 3.144", "-0.31 | -1.82 | 0.233 | 2.478", "0.00 | 0.00 | 0.000 | 1.685", "0.14 | 0.84 | 0.032 | 1.398", "0.29 | 1.69 | 0.111 | 1.113", "0.43 | 2.53 | 0.216 | 0.819", "0.57 | 3.37 | 0.336 | 0.527", "0.71 | 4.22 | 0.466 | 0.265", "0.86 | 5.06 | (0.598) | 0.074", "1.00 | 5.91 | (0.684) | 0.000", "1.20 | 7.10 | (0.888) | 0.184", "1.36 | 8.02 | (1.320) | 0.625", "1.52 | 8.98 | (2.099) | 1.415", "1.69 | 9.97 | (3.277) | 2.605"]}, "host_crystal": {"primitive_cell_Å": ["5.1136 0.0000 -0.0068", "0.0000 5.1816 0.0000", "-0.8647 0.0000 5.2237"], "supercell_matrix": [[-1, 2, -1], [1, 2, 1], [2, -1, -1]], "nearest_image_Å": 12.4, "means_over_directions_in_r²SCAN": {"optical_permittivity": 4.55, "static_permittivity": 17.6, "mean_longitudinal_optical_phonon_meV": 83}, "masses_of_one_band_and_valley_in_HSE06": {"electron": {"density_of_states": 1.6, "harmonic_mean": 1.3}, "hole": {"density_of_states": 3.1, "harmonic_mean": 2.7}}}, "notes_on_the_results": {"notes_with_values_in_HSE06_unless_they_name_another_method": ["This W_Hf–O_i(+2) lies 0.12 eV above the lowest that was found at that charge, and so is metastable. The level between the two charges' lowest states is at 0.20 eV from the valence band's edge.", "In W_Hf–O_i(+2) the parts have moved apart.", "In the search for starts this pair at +3 lay above its separated parts at every Fermi level, so there it isn't bound, and would last only while they can't move.", "In HSE06, DD-r²SCAN, HISS and r²SCAN an atom moves by over 0.6 Å, so one straight vibration describes the change only roughly.", "In r²SCAN the level lies outside the gap, so one of the two charges would give up its carrier to a band.", "With no defect, this host traps two holes in HSE06 as an O–O bond, and this level is little deeper than that, if at all. ", "The search's lowest states of these two charges lie on different sites, so the level between those needs a change of site."]}, "run_times": ["HSE06 relaxation and search for lower electronic states in our DFT code, 3 runs (145 atoms): 34 to 35 s each on one H100.", "HSE06 in our DFT code: both charges' relaxations, the points of both curves, and the searches for lower electronic states (145 atoms): 354 s on one H100.", "HSE06 relaxation of the perfect supercell, and band edges in the primitive cell, in our DFT code (144 atoms): 19 s on one H200.", "HSE06 electron–phonon couplings with the band edges in our DFT code (145 atoms): 119 s on one H100.", "DD-r²SCAN in our DFT code: both charges' relaxations, the points of both curves, and the searches for lower electronic states (145 atoms): 353 s on one H100.", "DD-r²SCAN relaxation of the perfect supercell, and band edges in the primitive cell, in our DFT code (144 atoms): 17 s on one H200.", "HISS in our DFT code: both charges' relaxations, the points of both curves, and the searches for lower electronic states (145 atoms): 399 s on one H100.", "HISS relaxation of the perfect supercell, and band edges in the primitive cell, in our DFT code (144 atoms): 49 s on one H200.", "r²SCAN in our DFT code: both charges' relaxations, the points of both curves, and the searches for lower electronic states (145 atoms): 1,440 s on 32 vCPUs (Intel Xeon 6975P-C).", "r²SCAN relaxation of the perfect supercell, and band edges in the primitive cell, in our DFT code (144 atoms): 20 s on 32 vCPUs (AMD EPYC)."]}